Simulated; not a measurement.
{"formula": "Pd9PtGa2", "space_group": "P4/mmm", "property": "plasma frequency and Fermi velocity", "method": {"name": "r²SCAN", "program": "The DFT code and BoltzTraP2 26.3.1", "known_error": "In our tests on 28 metals, its plasma frequencies missed the measured ones by 13% in the median and were mostly too high, most of all in the magnets Fe and FeSn, at 1.7 and 2.6 times the measured."}, "notes": ["BoltzTraP2 interpolated the bands from 1836 irreducible k-points. The sums over the Fermi surface are at 300 K, without spin–orbit coupling. The plasma frequency is Drude's, unscreened. All electrons are taken to have one mean free path λ, which isn't calculated. Correlations that make electrons heavier are left out."], "structure": {"cell": {"a": 3.92, "c": 11.51}, "sites": [["Pd", "1a", 0, 0, 0], ["Pd", "2e", 0, 0.5, 0.5], ["Pd", "2g", 0, 0, 0.3353], ["Pd", "4i", 0, 0.5, 0.1723], ["Pt", "1c", 0.5, 0.5, 0], ["Ga", "2h", 0.5, 0.5, 0.3342]], "relaxed_in": "r²SCAN", "starting_structure": "a calculated one from the Alexandria database"}, "values": {"plasma_frequency_eV": 3.58, "rms_fermi_velocity_1e5_m_per_s": 2.88, "resistivity_times_mean_free_path_1e-16_ohm_m2": 12.8, "lowest_plasma_frequency_eV": 3.09, "highest_plasma_frequency_eV": 3.8, "resistivity_times_mean_free_path_along_best_axis_1e-16_ohm_m2": 11.5, "resistivity_times_mean_free_path_along_worst_axis_1e-16_ohm_m2": 16.4}, "ground_state": {"method": "r²SCAN", "program": "dft", "energy_above_hull_meV_per_atom": 32, "magnetic_order": "none"}, "notes_on_the_results": {"notes": ["The plasma frequency is 3.80 eV in the ab plane and 3.09 along c, with a root mean square of 3.58. On their own k-mesh, these sums have 0.87 states per eV and atom at the Fermi level.", "The resistivity times λ is 11.5 × 10⁻¹⁶ Ω m² in the ab plane and 16.4 along c, with a harmonic mean of 12.8."]}, "run_times": {"this_property": ["r²SCAN single point with band energies (12 atoms, 256 k-points, bands at 56 k-points): 23 s on 4 vCPUs (AMD EPYC).", "r²SCAN single point with band energies, 10 runs (12 atoms, 256 k-points): from 12 s (bands at 126 k-points) to 27 s (bands at 612 k-points) on 16 vCPUs (AMD EPYC), summing to 3.6 min.", "BoltzTraP2, band interpolation and Boltzmann transport, 5 runs (12 atoms): from 3 s (13 bands, 56 irreducible k-points) to 24 s (13 bands, 1,836 irreducible k-points) on 4 vCPUs (Intel Xeon), summing to 45 s.", "Together these used 62 vCPU-minutes."]}}